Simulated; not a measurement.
{"property": "capture of carriers at a defect's level", "host": "diamond", "formula": "C", "space_group": "Fd-3m", "defect": "Al on a site of C next to Ge on a site of C", "symbol": "Al_C–Ge_C", "level": "(0/-1)", "series": ["Capture at the levels of Al_C–Ge_C in diamond", "Capture at the (0/-1) level of Al_C in diamond, alone and with a neighbouring defect", "Capture at the (0/-1) level of Ge_C in diamond, alone and with a neighbouring defect"], "method": "Every value is calculated by DFT, and not measured, in our plane-wave PAW DFT code. Each is under its method's name: the screened hybrid HSE06; DD-r²SCAN, which is r²SCAN with a share of 1/ε∞ = 0.173 of unscreened exact exchange; the middle-range hybrid HISS; or plain r²SCAN, whose gap is too narrow. The cell has 216 sites, on r²SCAN's lattice, with a shifted 2×2×2 k-mesh and smooth cutoffs centred on 390 eV (HSE06, DD-r²SCAN, HISS and r²SCAN). Each charge's start came from a search of many sites, shapes and spins in r²SCAN and HSE06, on an earlier build. HSE06 relaxed those starts. To find two states that a downhill path joins, one charge's structure is then given the other charge and relaxed. Each method relaxed both states at those spins, and followed each along the line through the minima, with closed shells kept unpolarised. Lower electronic states were searched for at both minima's structures, and not at the other points. The points take a looser SCF tolerance than the default, which moved a test's energy by under 0.2 meV. Where the carrier leaves its orbital on the defect, the difference of the two curves is extended as a straight line. Levels have Kumagai and Oba's correction (Phys. Rev. B 89, 195205), and count from that method's own band edges. Cross-sections follow Alkauskas, Yan and Van de Walle (Phys. Rev. B 90, 075202), on each method's anharmonic curves. All take HSE06's electron–phonon coupling with the bands within 26 meV of the edge, uncorrected for the cell's charge, and a point charge's Sommerfeld factor at HSE06's harmonic mean mass. That analysis is by our own code. There is no spin–orbit coupling, dispersion term, vibrational entropy or narrowing of the gap by vibrations.", "lab_check": {"result": "This kind missed most of the marks that were set before it was compared with measurements. Only its levels passed. The figures are HSE06's, mostly for Si, Ge and GaN, and no gate oxide or silicon nitride was checked.", "levels": "Passed in HSE06 and DD-r²SCAN, and missed in the other two. 55 of 57 were found, and missed by 0.13 eV on average (10% of the gap), and by up to 0.67. DD-r²SCAN's missed by 0.13, HISS's by 0.18 and r²SCAN's by 0.28. Differences within a host missed by 0.14 eV, which is 90% of their mean size, though those over 0.2 eV had the right sign in 93% of pairs. The only three in oxides (Ga₂O₃ and ZnO) were all about 0.4 eV too shallow (34 to 71% of their depth). HSE06's gaps of GaN and AlN are 8% too narrow, and the other hybrids' 5 to 16% too wide. Oxides' gaps may be further off.", "relaxation_energies": "Missed. 20 were too large by 0.17 eV on average (53% of the measured mean), as an offset and not a factor, and the other hybrids' were larger still. In GaN about 0.07 eV of that comes from how the measured ones are defined. Changes within a host were good to 28%, and those over 0.1 eV had the right sign in 96% of pairs. Ten phonon energies were 37% too low, largely as they leave out the ions beyond the cell.", "light": "Missed. All 16 energies were too low, by 0.45 eV on average (17%; DD-r²SCAN's missed by 12% and HISS's by 11%) and by up to 1.3 in ZnO, though changes over 0.2 eV within a host all had the right sign. Ten widths in GaN were within 11% on average, but their order was unreliable.", "cross_sections": "Missed badly. 30 of 44 got a value. The 16 that release under three times their relaxation energy were off by a median factor of 10, and by up to 10⁵. The other 14 were off by a median factor of about 6,000, and by up to 10¹⁰ or more, nearly all too low, as were all 7 at attractive centres.", "barriers": "Missed. The cross-sections' own had a value for only 11, which missed by 0.02 eV on average, or as much as their size. Of the 16 classical barriers on the curves, 8 were under 0.1 eV, and the rest were 0.12 to 2.3 eV. So a high barrier or a small cross-section here doesn't show that the real capture is slow."}, "known_error": "A random sample, of 69 levels of 25 defects, was repeated in HSE06 in a cell about twice as large, at one k-point. In gaps over 2 eV the levels moved by 0.3% of the gap on average, the relaxation energies by 1.5% of their mean and the barriers by 5% of theirs. In narrower gaps those were 1.3%, 7% and 27%, the last mostly in a few cases. Cross-sections typically moved under twofold, but at worst by over 10⁵ (in Ge). By the later, fuller set of those repeats, about one in nine distances between the minima, and one in seven Huang–Rhys factors, moved by 10% or more. Searching 26 crossings in all coordinates changed their barriers by about 20% of their mean, and lowered 5 by over 0.1 eV. In a small cell, VASP's HSE06 repeated 172 sums of the two relaxation energies to 0.3% of their mean in the wider gaps, and to 0.5% in the narrower. In one more it ended in another electronic state, and was 55% higher. A barrier that rests on an extended curve is rough. Searching 61 defects again, with three times the random moves, found a lower state at 7 of their 183 stable charges (4%).", "definitions": "Q is the mass-weighted distance along the straight line from the higher charge's minimum (x = 0) to the lower's (x = 1). A charge's relaxation energy is its energy at the other's structure above its own minimum. Its phonon energy is from the cell's curvature along Q about that minimum, and its Huang–Rhys factor counts the phonons in its relaxation. A barrier on the curves is the least classical energy at which the two states meet, with the carrier at its band's edge. Tunnelling or a crossing off the line can make a real activation energy far lower, and a repulsive centre's field adds to it. Marcus's is (released − λ)²/4λ, for the mean relaxation energy λ, where the two are within twofold. A capture is inverted if it releases more than the final charge's relaxation energy. Light's energies are vertical ones, between the level and that band's edge. They're given where they lie in the gap and both charges keep the carrier on the defect, and don't show that it glows. A width is at half height, for a Gaussian. It takes one vibration along the line for all those in the cell, and so is narrower than they would give wherever soft and stiff ones both take part. A cross-section is for direct capture by many phonons alone, into one final structure, and is the coefficient over √(3kT/m), with the density-of-states mass. It leaves out capture through excited or hydrogen-like states, other vibrations, Auger capture and light, so a real one can be far larger. The carrier is taken to be in its band, though many oxides trap holes by themselves. A host's atom between the sites, with an empty site beside it, has sometimes just swung aside by about 1 Å, with its bonds whole. A small v is a vacancy.", "band_gap_eV": {"HSE06": 5.29, "DD-r²SCAN": 5.59, "HISS": 6.02, "r²SCAN": 4.36}, "level_above_valence_band_eV": {"HSE06": 3.09, "DD-r²SCAN": 3.25, "HISS": 3.39, "r²SCAN": 2.65}, "distance_between_the_minima_u½Å": {"HSE06": 1.82, "DD-r²SCAN": 1.86, "HISS": 1.77, "r²SCAN": 1.85}, "longest_move_of_an_atom_Å": {"HSE06": 0.25, "DD-r²SCAN": 0.26, "HISS": 0.25, "r²SCAN": 0.25}, "states": [{"charge": 0, "net_spin_μB": 1, "structure_in_HSE06": "One Al lies 0.71 Å from a 4-fold site of C, with 6 C at 1.75 to 2.07 Å and 1 Ge at 2.16 Å. One Ge lies on a 4-fold site of C, with 3 C at 1.79 Å and 1 Al at 2.16 Å. Those two atoms are 2.16 Å apart.", "relaxation_energy_eV": {"HSE06": 0.52, "DD-r²SCAN": 0.55, "HISS": 0.55, "r²SCAN": 0.52}, "phonon_energy_meV": {"HSE06": 38, "DD-r²SCAN": 39, "HISS": 40, "r²SCAN": 38}, "Huang_Rhys_factor": {"HSE06": 14.0, "DD-r²SCAN": 14.0, "HISS": 14.0, "r²SCAN": 14.0}}, {"charge": -1, "net_spin_μB": 0, "structure_in_HSE06": "One Al lies 0.46 Å from a 4-fold site of C, with 6 C at 1.75 to 2.25 Å and 1 Ge at 2.03 Å. One Ge lies on a 4-fold site of C, with 3 C at 1.78 Å and 1 Al at 2.03 Å. Those two atoms are 2.03 Å apart.", "relaxation_energy_eV": {"HSE06": 0.65, "DD-r²SCAN": 0.68, "HISS": 0.7, "r²SCAN": 0.62}, "phonon_energy_meV": {"HSE06": 44, "DD-r²SCAN": 44, "HISS": 47, "r²SCAN": 42}, "Huang_Rhys_factor": {"HSE06": 15.0, "DD-r²SCAN": 16.0, "HISS": 15.0, "r²SCAN": 15.0}}], "electron_capture": {"reaction": "Al_C–Ge_C(0) + e⁻ → Al_C–Ge_C(-1)", "centre": "neutral", "energy_released_eV": {"HSE06": 2.21, "DD-r²SCAN": 2.33, "HISS": 2.63, "r²SCAN": 1.7}, "Marcus's_barrier_eV": {"HSE06": 1.12, "DD-r²SCAN": 1.19, "HISS": 1.62, "r²SCAN": 0.56}, "emitted_light_eV": {"HSE06": 1.56, "DD-r²SCAN": 1.65, "HISS": 1.93, "r²SCAN": 1.08}, "its_width_at_0_K_eV": {"HSE06": 0.38, "DD-r²SCAN": 0.38, "HISS": 0.41, "r²SCAN": 0.36}, "absorbed_light_that_frees_the_carrier_eV": {"HSE06": 2.73, "DD-r²SCAN": 2.89, "HISS": 3.18, "r²SCAN": 2.22}, "doubts_on_the_cross_section": "In HSE06 the capture releases over three times its relaxation energy, where one vibration gives far too little, and other routes usually take over.", "direct_multiphonon_cross_section_at_300_K_cm²": {"HSE06": "under 1e-24", "DD-r²SCAN": "under 1e-24", "HISS": "under 1e-24", "r²SCAN": 2e-21}, "in_HSE06": {"coupling_eV_per_u½Å": 0.018, "coupling_taken_at": "Al_C–Ge_C(-1)", "Sommerfeld_factor_at_300_K": 1.0}}, "hole_capture": {"reaction": "Al_C–Ge_C(-1) + h⁺ → Al_C–Ge_C(0)", "centre": "attractive", "energy_released_eV": {"HSE06": 3.09, "DD-r²SCAN": 3.25, "HISS": 3.39, "r²SCAN": 2.65}, "barrier_rests_on_an_extended_curve_in": "r²SCAN", "barrier_on_the_curves_eV": {"HSE06": "over 2.5", "DD-r²SCAN": "over 2.5", "HISS": "over 2.5", "r²SCAN": "over 2.5"}, "Marcus's_barrier_eV": {"HSE06": "over 2.5", "DD-r²SCAN": "over 2.5", "HISS": "over 2.5", "r²SCAN": 1.9}, "emitted_light_eV": {"HSE06": 2.56, "DD-r²SCAN": 2.7, "HISS": 2.84, "r²SCAN": 2.14}, "its_width_at_0_K_eV": {"HSE06": 0.3, "DD-r²SCAN": 0.3, "HISS": 0.31, "r²SCAN": 0.29}, "absorbed_light_that_frees_the_carrier_eV": {"HSE06": 3.74, "DD-r²SCAN": 3.93, "HISS": 4.08, "r²SCAN": 3.28}, "doubts_on_the_cross_section": "In HSE06 the capture releases over three times its relaxation energy, where one vibration gives far too little, and other routes usually take over. An attractive centre often captures much faster through its hydrogen-like states.", "direct_multiphonon_cross_section_at_300_K_cm²": {"HSE06": "under 1e-24", "DD-r²SCAN": "under 1e-24", "HISS": "under 1e-24", "r²SCAN": "under 1e-24"}, "in_HSE06": {"coupling_eV_per_u½Å": 0.021, "coupling_taken_at": "Al_C–Ge_C(0)", "Sommerfeld_factor_at_300_K": 16.0}}, "agreement_between_methods": {"the_level_lies": {"in the gap's upper half": "HSE06, DD-r²SCAN, HISS and r²SCAN"}, "the_lower_barrier_on_the_curves_is": {"the electron's": "HSE06, DD-r²SCAN, HISS and r²SCAN"}, "the_electron's_capture_is": {"inverted": "HSE06, DD-r²SCAN, HISS and r²SCAN"}, "the_hole's_capture_is": {"inverted": "HSE06, DD-r²SCAN, HISS and r²SCAN"}, "range_of_λ_among_the_hybrids_as_percent_of_its_mean": 6}, "atoms_in_HSE06": {"orbital_that_takes_the_carrier": "By Löwdin's projections at x = 0.5 and one k-point, which can make like atoms differ, it has 41% on Ge1 (mostly p), 11% on Al1 (mostly p), 7% on C3 (mostly p), 7% on C1 (mostly p) and 6% on C2 (mostly p), and 2% on the half of the atoms that is furthest from the defect.", "bonds_and_near_distances_that_change_most_Å_from_0_to_-1": ["C7–Al1 2.066 → 2.252", "C8–Al1 2.066 → 2.252", "C9–Al1 2.066 → 2.252", "Al1–Ge1 2.160 → 2.033", "C7–C2 1.556 → 1.508", "C3–C9 1.556 → 1.508"], "columns": "atom | place at x = 0, in Å from the defect's middle | move to x = 1, in Å | moments at x = 0 and 1, in μB", "nearest_atoms": ["Al1 | 0.62 0.62 0.62 | -0.14 -0.14 -0.14 | 0.11 0.00", "Ge1 | -0.62 -0.62 -0.62 | -0.07 -0.07 -0.07 | 0.32 0.00", "C1 | 1.24 1.24 -0.90 | 0.04 0.04 0.04 | 0.07 0.00", "C2 | 1.24 -0.90 1.24 | 0.04 0.04 0.04 | 0.07 0.00", "C3 | -0.90 1.24 1.24 | 0.04 0.04 0.04 | 0.07 0.00", "C4 | 0.36 -1.68 -1.68 | -0.01 -0.03 -0.03 | 0.03 0.00", "C5 | -1.68 -1.68 0.36 | -0.03 -0.03 -0.01 | 0.03 0.00", "C6 | -1.68 0.36 -1.68 | -0.03 -0.01 -0.03 | 0.03 0.00"]}, "curves_in_HSE06": {"columns": "x | Q in u½Å | the cell's energy in eV above its own minimum, of Al_C–Ge_C(0) | of Al_C–Ge_C(-1). Brackets mark a point that the curve leaves out, as one charge's electrons are changing their state there or before it, and a dash one that wasn't obtained.", "points": ["-1.81 | -3.30 | 2.613 | 5.101", "-1.38 | -2.52 | 1.425 | 3.619", "-0.96 | -1.75 | 0.633 | 2.421", "-0.51 | -0.93 | 0.163 | 1.438", "0.00 | 0.00 | 0.000 | 0.650", "0.25 | 0.46 | 0.035 | 0.375", "0.50 | 0.91 | 0.134 | 0.172", "0.75 | 1.37 | 0.297 | 0.045", "1.00 | 1.82 | 0.524 | 0.000", "1.45 | 2.64 | 1.120 | 0.164", "1.84 | 3.35 | 1.898 | 0.631", "2.21 | 4.04 | 2.928 | 1.427", "2.59 | 4.72 | 4.295 | 2.623"]}, "host_crystal": {"primitive_cell_Å": ["0.0000 1.7799 -1.7799", "-1.7799 -1.7799 0.0000", "0.0000 1.7799 1.7799"], "supercell_matrix": [[-3, 0, 3], [-3, 0, -3], [-3, -6, -3]], "nearest_image_Å": 10.7, "means_over_directions_in_r²SCAN": {"optical_permittivity": 5.78, "static_permittivity": 5.78}, "masses_of_one_band_and_valley_in_HSE06": {"electron": {"density_of_states": 0.48, "harmonic_mean": 0.37}, "hole": {"density_of_states": 0.61, "harmonic_mean": 0.33}}}, "notes_on_the_results": {"notes_with_values_in_HSE06_unless_they_name_another_method": ["In the search for starts this pair at 0 and -1 lay above its separated parts at every Fermi level, so there it isn't bound, and would last only while they can't move."]}, "run_times": ["HSE06 relaxation and search for lower electronic states in our DFT code, 3 runs (216 atoms): 21 to 41 s each on one H100.", "HSE06 in our DFT code: both charges' relaxations, the points of both curves, and the searches for lower electronic states (216 atoms): 202 s on one H100.", "HSE06 relaxation of the perfect supercell, and band edges in the primitive cell, in our DFT code (216 atoms): 9 s on one H200.", "HSE06 electron–phonon couplings with the band edges in our DFT code (216 atoms): 97 s on one H100.", "DD-r²SCAN in our DFT code: both charges' relaxations, the points of both curves, and the searches for lower electronic states (216 atoms): 183 s on one H100.", "DD-r²SCAN relaxation of the perfect supercell, and band edges in the primitive cell, in our DFT code (216 atoms): 15 s on one H200.", "HISS in our DFT code: both charges' relaxations, the points of both curves, and the searches for lower electronic states (216 atoms): 224 s on one H100.", "HISS relaxation of the perfect supercell, and band edges in the primitive cell, in our DFT code (216 atoms): 27 s on one H200.", "r²SCAN in our DFT code: both charges' relaxations, the points of both curves, and the searches for lower electronic states (216 atoms): 1,193 s on 32 vCPUs (AMD EPYC 9755).", "r²SCAN relaxation of the perfect supercell, and band edges in the primitive cell, in our DFT code (216 atoms): 27 s on 32 vCPUs (Intel Xeon)."]}